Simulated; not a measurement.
{"formula": "MgPd4Pt", "space_group": "Cmmm", "property": "electric field gradients and quadrupole couplings", "method": {"name": "r²SCAN", "program": "our DFT code", "known_error": "These runs use's own PAW data, which differ from the ground state's."}, "notes": ["The gradients are for atoms at rest. Vzz is the tensor's principal value of largest size. A coupling is the size of eQVzz/h, for the isotope's tabulated quadrupole moment Q (Stone, IAEA, INDC(NDS)-0833, 2021). A site's number counts its element's sites in the structure's order.", "Spin–orbit coupling is left out, which can move the gradients at and beside Pt. In our tests it moved some heavy elements' by next to nothing, and Bi's in Bi₂Se₃ by over half.", "We haven't compared a gradient at Pt with measurement, so the known error doesn't cover it."], "caution": "Some of these results are doubtful; see the notes after them.", "values": {"sites": {"Mg": {"Vzz_1e21_V_per_m2": -0.22, "asymmetry": 0.27, "isotope": "25Mg", "quadrupole_coupling_size_MHz": 1.08, "highest_NQR_line_MHz": 0.32}, "Pd1": {"Vzz_1e21_V_per_m2": 0.88, "asymmetry": 0.22, "isotope": "105Pd", "quadrupole_coupling_size_MHz": 14.0, "highest_NQR_line_MHz": 4.17}, "Pd2": {"Vzz_1e21_V_per_m2": 1.29, "asymmetry": 0.3, "isotope": "105Pd", "quadrupole_coupling_size_MHz": 20.5, "highest_NQR_line_MHz": 6.06}, "Pt": {"Vzz_1e21_V_per_m2": -4.15, "asymmetry": 0.9, "Vzz_axis": "along b"}}}, "structure": {"cell": {"a": 3.918, "b": 11.72, "c": 3.935}, "sites": [["Mg", "2a", 0, 0, 0], ["Pd", "4i", 0, 0.3356, 0], ["Pd", "4j", 0, 0.167, 0.5], ["Pt", "2c", 0.5, 0, 0.5]], "relaxed_in": "r²SCAN", "starting_structure": "a calculated one from the Alexandria database"}, "ground_state": {"method": "r²SCAN", "program": "our DFT code", "energy_above_hull_meV_per_atom": 3, "magnetic_order": "none"}, "notes_on_the_results": {"notes": ["By Löwdin's projections in our DFT code, Pt's d orbitals hold 9.17 electrons, and dxy + dx²−y² − (dxz + dyz)/2 − dz² is +0.15, with z along the axis of Vzz. These counts move charge from anions to cations, so they compare only between sites with like neighbours, and to about 0.03 electron. A positive imbalance makes Vzz more positive, but uneven p orbitals, which aren't counted, often outweigh it.", "The gradient at Pd1, Pd2 and Pt is what is left of large parts that cancel. In our repeats of gradients over 0.3 × 10²¹ V/m² that passed our other checks, our DFT code's and VASP's sizes differed by over a quarter at 3 of 36 sites of Pd.", "At Mg, Pd1 and Pd2, a coarser mesh of k-points may change the gradient by up to a quarter, or by 0.04 × 10²¹ V/m² where it is small.", "Where the asymmetry is near 1, Vzz's sign and axis say little."]}, "run_times": {"this_property": ["Our DFT code, r²SCAN single point with electric field gradients (6 atoms, 4,200 k-points): 46 s on 4 vCPUs (Intel Xeon).", "Our DFT code, r²SCAN single point with electric field gradients on a coarser k-mesh as a check (6 atoms, 2,112 k-points): 23 s on 4 vCPUs (Intel Xeon).", "Our DFT code, r²SCAN single point (6 atoms, 972 k-points): 29 s on 4 vCPUs (AMD EPYC).", "Together these used 6.5 vCPU-minutes."]}}